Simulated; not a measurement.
{"formula": "C9H10ClNO2", "space_group": "P-1", "property": "orbital make-up of the electronic states", "method": {"name": "r²SCAN+rVV10, with Löwdin's projections of the states", "program": "our DFT code", "known_error": "In our tests on 61 crystals, our DFT code and VASP agreed within 0.05 eV on a centre and 1 point on a share nine times in ten, but another choice of orbitals often changes a share by 10 to 60% of itself, and typically moves a centre by 0.1 eV, or by 0.3 for an early metal's d and 0.7 for a metal's p."}, "notes": ["Our DFT code projects the states on free atoms' orbitals, made orthogonal by Löwdin's method, and our own script averages over energy, so counts and shares are approximate.", "A shell's centre is the mean energy of the middle 80% of its filled states, over all its element's atoms, and its marks are the means around their 10% and 90% points. Its count includes its share of the bonds, so a formally empty shell has one too.", "Energies are from the valence-band top, and states are counted down to −12 eV. A shell may have gaps between its marks, so its centre is a mean and needn't be a level. Weight in a distant band can pull a mark far out, and the centre too.", "The shares of the highest filled and the lowest empty state are means over any states that are degenerate with them. Those within 0.3 eV can differ, since a flatter band nearby can outweigh that state.", "The rest of the states lies in shells that aren't named, such as most elements' outer s, or in no orbital, as between the atoms.", "The remaining notes are on the crystal's structure and ground state.", "In a crystal of molecules, the gap in r²SCAN+rVV10 was typically 35 to 45% narrower than by G₀W₀ in our tests."], "caution": "Some of these results are doubtful; see the notes after them.", "values": {"filled_shells": {"C 2p": {"electrons_per_atom": 2.7, "centre_eV": -5.25, "lower_mark_eV": -9.8, "upper_mark_eV": -1.4}, "H 1s": {"electrons_per_atom": 0.6, "centre_eV": -6.47, "lower_mark_eV": -10.0, "upper_mark_eV": -3.7}, "O 2p": {"electrons_per_atom": 4.9, "centre_eV": -4.62, "lower_mark_eV": -8.5, "upper_mark_eV": -1.7}, "N 2p": {"electrons_per_atom": 3.4, "centre_eV": -7.16, "lower_mark_eV": -11.4, "upper_mark_eV": -3.0}, "Cl 3p": {"electrons_per_atom": 5.7, "centre_eV": -1.17, "lower_mark_eV": -1.7, "upper_mark_eV": -1.0}}, "shares_within_0.3_eV_of_the_valence_band_top_percent": {"C 2p": 71, "O 2p": 20, "N 2p": 4, "Cl 3p": 3, "the rest": 1}, "shares_within_0.3_eV_of_the_conduction_band_bottom_percent": {"C 2p": 78, "N 2p": 17, "O 2p": 1, "the rest": 3}, "shares_of_the_highest_filled_state_percent": {"C 2p": 69, "O 2p": 22, "N 2p": 6, "Cl 3p": 2, "the rest": 1}, "shares_of_the_lowest_empty_state_percent": {"C 2p": 78, "N 2p": 17, "O 2p": 1, "the rest": 3}}, "structure": {"cell": {"a": 7.085, "b": 8.17, "c": 8.444, "alpha": 78.08, "beta": 85.39, "gamma": 66.03}, "sites": [["C", "2i", 0.1402, 0.1866, 0.2067], ["C", "2i", 0.1624, 0.0079, 0.2124], ["C", "2i", 0.2215, 0.8838, 0.3552], ["C", "2i", 0.2299, 0.1205, 0.4835], ["C", "2i", 0.2576, 0.9361, 0.4949], ["C", "2i", 0.264, 0.1825, 0.6187], ["C", "2i", 0.3196, 0.814, 0.6435], ["C", "2i", 0.3208, 0.0585, 0.7637], ["C", "2i", 0.3488, 0.8763, 0.7749], ["H", "2i", 0.0953, 0.2913, 0.0984], ["H", "2i", 0.1325, 0.9689, 0.1052], ["H", "2i", 0.1635, 0.3685, 0.3238], ["H", "2i", 0.2391, 0.7443, 0.361], ["H", "2i", 0.2875, 0.3777, 0.6971], ["H", "2i", 0.309, 0.4635, 0.9371], ["H", "2i", 0.3428, 0.673, 0.6524], ["H", "2i", 0.3467, 0.105, 0.8678], ["H", "2i", 0.3956, 0.7834, 0.8901], ["H", "2i", 0.523, 0.4009, 0.8508], ["O", "2i", 0.2426, 0.3557, 0.5967], ["O", "2i", 0.3879, 0.3934, 0.8547], ["N", "2i", 0.1729, 0.2368, 0.338], ["Cl", "2i", 0.1758, 0.5969, 0.1319]], "relaxed_in": "r²SCAN+rVV10", "starting_structure": "a measured one from the Crystallography Open Database"}, "ground_state": {"method": "r²SCAN+rVV10", "program": "our DFT code", "energy_above_hull_meV_per_atom": 170, "magnetic_order": "none"}, "notes_on_the_results": {"notes": ["What a shell has below the lowest energy that is counted, as in the 2s bands of N, O and F, is left out, so its count can be short. That limit may run through a band here, so the marks and centres of H 1s and N 2p may depend on it."]}, "run_times": {"this_property": ["Our DFT code, r²SCAN+rVV10 single point with density of states (46 atoms, 48 k-points, 504-point k-mesh for the density of states): 80 s on 16 vCPUs (AMD EPYC)."]}}